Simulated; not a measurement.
{"film": "amorphous In–Zn oxide (In:Zn = 1:1)", "defect": "an oxygen vacancy", "method": "Plane-wave PAW DFT in VASP 6.6.1, with the potentials In_d, Ga_d_GW, Zn, O and H, at 450 eV, in a periodic amorphous cell of about 72 metal atoms, made self-consistent at the one k-point (¼, ¼, ¼). Each run begins with a rough one in PBEsol, which in a charged cell gives a BRMIX warning, as it starts from neutral atoms. Every run is a single point at a structure that r²SCAN relaxed in our DFT code, in a cell that a learned potential had quenched. A defect's structure is a minimum from a search about one site. It needn't be the lowest there, nor its charge the stable one. The cell has one defect for about 100 O, and a uniform background cancels any charge. Its O are matched to the perfect film's by the least movement, which also names any vacant site, and a distance from the defect is from the nearest of that site and its H. r²SCAN and LAK are meta-GGAs, and HSE06 is a screened hybrid. A quadrupole coupling, as NMR sees it, is C_Q = eQV_zz/h, where V_zz is the largest principal value in size of the electric field gradient at the nucleus, with the atoms at rest and no spin. η is that tensor's asymmetry, from 0 to 1, and near 1 the sign of C_Q means little. Q is 2.85783 for ²H, −25.58 for ¹⁷O, 772 for ¹¹⁵In, 107 for ⁷¹Ga and 122 for ⁶⁷Zn, in mb (Pyykkö, Mol. Phys. 116, 1328, 2018), the last good to 8%. The cores are frozen, so their polarisation is left out. The atoms described are any H, any hydroxyl's O, the nearest metal to any H on metal and, where electrons are trapped, the nearby metal or pair of metals whose spheres gain most s electrons in r²SCAN. Beside an H, those must also match the metals that hold the electrons in our DFT code. If that leaves no O or no metal, the most changed one is added, which is that within 4 Å whose 1s level the defect moves most, up or down. In, Ga and Zn count as bonded to O within 2.65, 2.35 and 2.5 Å, and to H within 2.45, 2.2 and 2.25, and H to O within 1.3.", "film's_making": "The film is modelled by 7 cubic, periodic and stoichiometric cells of 162 atoms, with no surface and no hydrogen of their own. A learned potential cooled each from a melt, at 10 K/ps from 1,900 to 700 K, at no pressure. 5 more of this film's cells were dropped for beginning to crystallise. r²SCAN relaxed the cells to zero pressure, though a cube keeps a shear stress of about 1 GPa, and aged them: it put a vacancy (neutral, and +2) or a proton at each O, or a hydride beside each metal atom, relaxed, undid that and relaxed again, and kept any form that was over 0.04 eV lower with no O–O or metal–metal bond. A wider search can still find lower ones. A sputtered or ALD film isn't made so, and its structure may differ.", "known_errors": "Against PySCF's r²SCAN with all electrons in 11 small molecules, the gradients at In, Ga and Zn were on average 10 to 12% too small with the usual potentials, and 2 to 4% with semicore ones, which free the next s and p shells. With either they were about 4% too small at O, and 3% too large at H. In four cells of amorphous InGaZnO₄, semicore potentials raised In's by 10%, Ga's by 9% and Zn's by 4%. No value here is corrected for that. In five defects' cells with the usual potentials, a cutoff of 600 eV or four k-points moved an element's in r²SCAN by under 1% on average. No larger cell was tried, and no second code has repeated a film.", "lab_check": "Against seven measured couplings of Zn, Ga and O in crystalline oxides and hydroxides, r²SCAN's median miss was 20%, which misses our bar of 15%, LAK's 20% and HSE06's 18%. r²SCAN's were 20 to 26% too small at three Ga, 43% at the one Zn, and up to 17% too large at three O. With semicore potentials, which we tried afterwards, its median miss was 18%. We found none at In or H, or in a film.", "series": "Quadrupole couplings: oxygen vacancies in amorphous In–Zn oxide (In:Zn = 1:1)", "cell": {"name": "cell 6, site 116, from a later search", "atoms_with_no_defect": "In36 Zn36 O90", "side_Å": 12.78, "film's_density_g/cm³": 6.32}, "charge": "+2", "metals_about_the_vacant_site_in_the_perfect_film": "In2Zn2", "atoms_within_4_Å_of_the_defect_or_described_below,_by_their_numbers_in_this_cell,_xyz_in_Å": "the vacant site: 0.00 0.00 0.00; O 115: -0.04 1.61 0.80; In 14: -1.99 0.69 0.64; Zn 48: 1.76 1.41 -0.04; O 77: -1.85 0.13 -1.35; Zn 64: -0.30 0.94 -2.26; In 20: 0.91 -2.33 1.02; O 151: 1.74 0.86 -1.95; O 109: 0.48 -0.97 2.54; Zn 47: -1.41 -1.80 -1.75; O 81: -0.78 -2.77 -0.19; O 116: 2.07 -1.94 -0.70; Zn 44: 0.03 1.09 2.81; O 141: -0.17 -0.94 -3.01; O 124: 3.08 0.33 0.92; O 90: -3.13 -1.08 0.97; O 150: -2.00 0.87 2.70; O 117: -0.44 2.84 -2.06; In 26: 1.91 -1.13 -2.83; In 10: -0.47 3.62 0.06; O 111: 1.71 3.46 -0.38; Zn 71: 3.83 -1.06 -0.35", "about_this_form": ["The film doesn't go back once this defect is undone, so its changes include a lasting rearrangement."], "nuclei": [{"nucleus": "¹⁷O of atom 77", "is": "the most changed O within 4 Å", "neighbours_(and_how_many_O_each_metal_has)": "Zn at 1.90 Å (4 O), Zn at 1.97 Å (4 O), Zn at 2.01 Å (4 O), In at 2.07 Å (5 O)", "from_the_defect_Å": 2.3, "in_the_perfect_film": "Zn at 1.86 Å (4 O), Zn at 2.00 Å (4 O), Zn at 2.02 Å (5 O), In at 2.09 Å (5 O)", "moved_from_there_Å": 0.39, "in_the_perfect_film_in_r²SCAN": {"C_Q_MHz": 1.36, "η": 0.51}, "C_Q_MHz": {"r²SCAN": 1.43, "LAK": -1.48, "HSE06": 1.5}, "η": {"r²SCAN": 0.94, "LAK": 0.86, "HSE06": 0.76}}, {"nucleus": "⁶⁷Zn of atom 48", "is": "the most changed metal within 4 Å", "neighbours": "O at 1.96, 1.99, 1.99 and 2.08 Å; nearest metal Zn at 2.94 Å", "from_the_defect_Å": 2.26, "in_the_perfect_film": "O at 1.96, 1.96, 1.98 and 2.00 Å; nearest metal Zn at 2.82 Å", "moved_from_there_Å": 0.42, "in_the_perfect_film_in_r²SCAN": {"C_Q_MHz": 19.1, "η": 0.13}, "C_Q_MHz": {"r²SCAN": 18.1, "LAK": 18.6, "HSE06": 18.4}, "η": {"r²SCAN": 0.53, "LAK": 0.52, "HSE06": 0.56}}], "other_atoms_within_4_Å": {"columns": "the atom (and its neighbours), its distance from the defect in Å, C_Q in MHz in the perfect film in r²SCAN, the same here in r²SCAN, LAK and HSE06, and η here in r²SCAN", "rows": ["O 115 (In2Zn2, was InZn3) 1.80 -2.11 1.77 1.61 1.94 0.91", "In 14 (5 O) 2.20 -301 299 295 314 0.93", "Zn 64 (4 O, was 5 O) 2.46 24.5 40.8 41.6 40.9 0.42", "In 20 (5 O) 2.70 132 -156 -154 -166 0.13", "O 151 (In2Zn2) 2.75 3.42 3.38 3.20 3.53 0.50", "O 109 (In3Zn) 2.76 -3.11 -4.02 -3.78 -4.23 0.40", "Zn 47 (4 O) 2.88 17.5 20.9 21.3 21.3 0.07", "O 81 (In2Zn2) 2.88 -1.53 -1.82 -1.64 -1.94 0.18", "O 116 (In2Zn2) 2.92 -1.49 -1.97 -1.80 -2.18 0.27", "Zn 44 (5 O, was 4 O) 3.02 25.1 -20.0 -20.4 -20.7 0.49", "O 141 (In2Zn2) 3.16 -2.08 -2.25 -2.19 -2.37 0.51", "O 124 (In2Zn2) 3.23 1.71 -1.87 -1.79 -1.91 0.28", "O 90 (In3Zn) 3.45 1.31 -0.97 -0.89 -1.06 0.59", "O 150 (In2Zn2, was InZn2) 3.47 -2.08 -0.98 -0.90 -1.06 0.32", "O 117 (InZn3) 3.53 3.17 -2.63 -2.56 -2.76 0.71", "In 26 (6 O) 3.60 -151 -187 -184 -198 0.78", "In 10 (5 O) 3.65 333 344 340 364 0.44", "O 111 (InZn3) 3.87 4.10 -2.50 -2.35 -2.53 0.56", "Zn 71 (4 O) 3.99 21.0 16.7 17.1 16.9 0.73"]}, "run_times": ["r²SCAN ground state, with core levels and field gradients, in VASP, 2 runs (161 to 162 atoms): 517 to 736 s each on 16 vCPUs (AMD EPYC, Intel Xeon).", "LAK ground state, with core levels and field gradients, in VASP (161 atoms): 778 s on 16 vCPUs (AMD EPYC).", "HSE06 ground state, with core levels and field gradients, in VASP (161 atoms): 2,439 s on 16 vCPUs (AMD EPYC)."]}